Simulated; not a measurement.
{"formula": "Ca(NH2)2", "space_group": "P2_1/c", "property": "quasiparticle band gap", "method": {"name": "G₀W₀ from r²SCAN, without phonons or spin–orbit coupling", "program": "dft", "known_error": "In our tests on 44 semiconductors without heavy atoms, none an oxide, G₀W₀ from r²SCAN missed the measured band gap by 0.15 eV on average, and was more often too wide."}, "notes": ["Excitons absorb light below this gap: by some tens of meV in a covalent semiconductor, by up to several tenths of an eV in an oxide, and by 1 to 4 eV where molecular ions or separate groups, such as NO₂⁻ or VO₄³⁻, hold them.", "The DFT code gives the quasiparticle levels, and our own scripts extrapolate them in plane waves and k-points and interpolate them onto a denser mesh of k-points.", "Coordinates of k are in the reciprocal axes of the conventional cell."], "values": {"band_gap_eV": 5.61, "gap_type": "indirect", "valence_top_at": "zone-boundary point k = (0.5, 0, −0.5)", "conduction_bottom_at": "Γ", "least_direct_gap_eV": 5.8, "least_direct_gap_at": "Γ", "numerical_error_eV": 0.07, "quasiparticle_weight_at_valence_top": 0.79, "quasiparticle_weight_at_conduction_bottom": 0.85, "gap_between_the_same_states_in_r²SCAN_eV": 3.21, "gap_between_the_same_states_with_bare_exchange_eV": 11.5}, "structure": {"cell": {"a": 6.344, "b": 7.196, "c": 6.263, "beta": 110.01}, "sites": [["Ca", "4e", 0.2501, 0.122, 0.0024], ["N", "4e", 0.0045, 0.643, 0.2778], ["N", "4e", 0.4729, 0.1144, 0.7512], ["H", "4e", 0.0396, 0.5922, 0.1415], ["H", "4e", 0.1266, 0.7407, 0.3429], ["H", "4e", 0.3909, 0.6838, 0.7603], ["H", "4e", 0.4279, 0.0275, 0.6139]], "relaxed_in": "r²SCAN", "starting_structure": "a calculated one from the Materials Project"}, "ground_state": {"method": "r²SCAN", "program": "dft", "energy_above_hull_meV_per_atom": 0, "band_gap_eV": 3.21, "magnetic_order": "none"}, "notes_on_the_results": {"notes": ["On 20 k-points, with the screening and the empty bands cut off at 100 eV, G₀W₀'s gap is an unconverged 5.18 eV. Extrapolating the mesh, from 8 and 20 points, changes that by 0.00 eV. Extrapolating the basis, by runs with harder PAW files and cutoffs of up to 260 eV on a coarser mesh, and by a remainder that is fitted to higher cutoffs in small cells, changes it by +0.44 eV. An edge lies between the mesh's points, where the correction is interpolated. The numerical error is about ±0.07 eV, mostly from the basis."]}, "run_times": {"this_property": ["G₀W₀@r²SCAN quasiparticle energies with their ground state, 4 runs (28 atoms): from 22 s (4 k-points, 658 bands, 100 eV screening cutoff) to 60 s (4 k-points, 1,341 bands, 165 eV screening cutoff) on 4 vCPUs (Intel Xeon), summing to 2.4 min.", "G₀W₀@r²SCAN quasiparticle energies with their ground state, 2 runs (28 atoms): 18 s (20 k-points, 658 bands, 100 eV screening cutoff) and 71 s (4 k-points, 2,605 bands, 260 eV screening cutoff) on 16 vCPUs (AMD EPYC).", "r²SCAN single point with band energies (28 atoms, 40 k-points, bands at 7 k-points): 10 s on 4 vCPUs (Intel Xeon).", "Together these used 34 vCPU-minutes."]}}